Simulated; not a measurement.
{"formula": "CsBa2NpO5", "space_group": "Immm", "property": "band gap", "method": {"name": "HSE06, without phonons or spin–orbit coupling", "program": "dft", "known_error": "We have no test on such magnets, and in our tests on four magnetic dioxides of actinides HSE06 missed the measured gap by 0.3 eV on average."}, "notes": ["Whether the gap is direct is judged in the zone of the magnetic cell, which is 4 times as large as the crystal's primitive cell and folds its bands.", "Spin–orbit coupling, which is left out, splits a partly filled f shell, and may change this gap markedly.", "The remaining notes are on the crystal's structure and ground state.", "A partly filled 5f shell has several states in r²SCAN, and a calculation can end in one that is up to 0.1 eV per atom above the lowest, with another gap and another ranking of the magnetic orders.", "The ground state's moments on neptunium are the spins alone, without the orbital moments that spin–orbit coupling brings. The real moments on neptunium, and their order, may be quite different, or they may vanish.", "r²SCAN puts the filled 5f levels of neptunium too high and the empty ones too low, so the real gap may be much wider than r²SCAN's, as it was by 1.5 to 2 eV in our tests of three dioxides.", "r²SCAN can choose the wrong magnetic order, or give one to a crystal that really has none."], "caution": "Some of these results are doubtful; see the notes after them.", "structure": {"cell": {"a": 4.461, "b": 6.688, "c": 12.157}, "sites": [["Cs", "2a", 0, 0, 0], ["Ba", "4j", 0.5, 0, 0.2753], ["Np", "2c", 0.5, 0.5, 0], ["O", "2d", 0.5, 0, 0.5], ["O", "8l", 0, 0.21, 0.3689]], "relaxed_in": "r²SCAN", "starting_structure": "a calculated one from the Alexandria database"}, "values": {"band_gap_eV": 3.02, "gap_type": "direct", "least_direct_gap_eV": 3.02, "band_gap_with_spin_orbit_eV": null}, "ground_state": {"method": "r²SCAN", "program": "dft", "energy_above_hull_meV_per_atom": 0, "band_gap_eV": 1.1, "band_gap_with_spin_orbit_eV": 0.84, "magnetic_order": "antiferromagnetic"}, "notes_on_the_results": {"notes": ["HSE06's state is the lower of two that were found with the d or f orbitals filled differently, by 80 meV per atom.", "HSE06 with spin–orbit coupling isn't set up here for magnets. The change that the coupling makes in r²SCAN would leave a gap of 2.76 eV, but what it does to this partly filled shell there needn't hold in HSE06.", "The remaining notes are on the crystal's structure and ground state.", "The ground state's band edges weren't searched for again with spin–orbit coupling, so its gap with that may be too wide."]}, "run_times": {"this_property": ["HSE06 single point with band energies, 2 runs (36 atoms, 12 k-points, bands at 4 k-points, spin-polarised): 15 to 17 min each on 32 vCPUs (Intel Xeon).", "PBEsol+U single point, 2 runs (36 atoms, 9 k-points, spin-polarised): 54 s each on 4 vCPUs (Intel Xeon).", "PBEsol+U search for the lowest filling of the orbitals (36 atoms, 9 k-points, spin-polarised, light settings): 13 min on 4 vCPUs (Intel Xeon).", "Together these used 18 vCPU-hours."]}}